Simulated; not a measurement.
{"formula": "Cu4O3", "space_group": "I4_1/amd", "property": "relaxed structure and ground state", "method": {"name": "PBE", "program": "VASP 6.6.1", "in_general": "The crystal is relaxed with density functional theory in VASP, a plane-wave PAW code, using PBE, a GGA functional, with spin. DFT starts from a learned potential's guess (PET-MAD or PET-OMat) where that lies near the starting structure, and from the starting structure too where the guess goes far. A few collinear magnetic orders are tried wherever a moment survives, and the relaxation keeps the starting symmetry unless such an order lowers it. All this is at 0 K, for perfectly ordered crystals, without zero-point energy, spin–orbit coupling, a Hubbard U or long-range dispersion forces. VASP gives the energies, forces and stresses, and our own optimiser moves the atoms and the cell, with the stress corrected for the finite cutoff.", "caveats": ["The ground state's runs didn't search the filling of the open d or f shell, so a state of lower energy, perhaps with a gap, may have been missed."]}, "values": {"volume_Å3_per_atom": 12.38, "density_g_per_cm3": 5.79, "formation_energy_eV_per_atom": -0.492, "band_gap_eV": 0.0, "magnetic_order": "antiferromagnetic", "net_spin_moment_μB_per_formula_unit": 0.0, "largest_atomic_spin_moment_μB": 0.42}, "structure": {"origin_choice": 2, "cell": {"a": 5.926, "c": 9.87}, "sites": [["Cu", "8c", 0, 0, 0], ["Cu", "8d", 0, 0, 0.5], ["O", "4a", 0, 0.75, 0.125], ["O", "8e", 0, 0.25, 0.1381]], "relaxed_in": "PBE", "starting_structure": "a measured one from the Crystallography Open Database", "before_relaxation": {"space_group": "I4_1/amd", "origin_choice": 2, "cell": {"a": 5.837, "c": 9.932}, "sites": [["Cu", "8c", 0, 0, 0], ["Cu", "8d", 0, 0, 0.5], ["O", "4a", 0, 0.75, 0.125], ["O", "8e", 0, 0.25, 0.1327]]}}, "measured": ["Measured at an unlisted temperature: a = 5.837 Å and c = 9.932 Å (O’Keeffe and Bovin, American Mineralogist 63, 180, 1978; COD 9000603). The relaxed volume is 2.4% larger. In the measured cell, the relaxed fractional coordinates put every atom within 0.06 Å of its measured place."], "notes_on_the_results": {"notes": ["Relaxed Cu₄O₃: space group I4_1/amd, 14 atoms in the primitive cell, 12.38 Å³ per atom, 5.79 g/cm³", "Neighbours: Cu1 has 4 O (2 at 1.93 and 2 at 2.01 Å) [CuO₄ square, angles 82 to 98°]. Cu2 has 2 O at 1.85 Å (180° apart). O1 has 4 Cu at 1.93 Å. O2 has 4 Cu (2 at 1.85 and 2 at 2.01 Å). The shortest Cu–Cu distance is 2.96 Å.", "Formation energy: −0.492 eV per atom, from fcc Cu (space group Fm-3m) and O₂ molecules.", "Magnetism: antiferromagnetic, with no net moment. Spins are opposed in half of the Cu1–Cu1 pairs at 2.96 Å and in 3/4 at 3.24 Å. The moments within atomic spheres, whose radii are about 0.4 of each atom's shortest bond and so grow with it, are Cu1 ±0.42; O2 ±0.12 and 0.00 μB.", "This is the lowest state found from nine collinear starts. On the structure relaxed from parallel spins, rougher runs with fewer k-points give the states these energies in meV per magnetic atom, by the share of Cu1–Cu1 pairs that are opposed: this order (half at 2.97 Å, 3/4 at 3.23 Å and half at 5.75 Å), −13.1; all at 2.97 Å, half at 3.23 Å and all at 5.75 Å, −9.5; all at 2.97 Å, half at 3.23 Å and none at 5.75 Å, −8.8; half at 2.97 Å, 1/4 at 3.23 Å and half at 5.75 Å, −7.1; parallel (0.3 μB on Cu), 0. With each relaxed and with the full k-points, this state lies 14.9 meV per magnetic atom below parallel spins. The list leaves out further states, from −3.8 up. The atoms that count as magnetic here are half of the Cu.", "This order strains the crystal by up to 0.3% and shifts atoms by up to 0.03 Å, which is averaged out in the structure above.", "Band gap (PBE): none, or under 0.05 eV, as the valence and conduction bands touch or nearly do. They are at most 0.04 eV apart, and the search goes no further. The density of states at the Fermi level, averaged over about 0.1 eV, is 0.09 per eV per atom."]}, "run_times": {"this_calculation": ["VASP, PBE single point, 8 runs (14 atoms): from 42 s (128 k-points, light settings) to 4.4 min (256 k-points, spin-polarised) on 16 vCPUs, summing to 16 min.", "VASP, PBE single point, 6 runs (28 atoms, spin-polarised): from 99 s (64 k-points, light settings) to 7.0 min (128 k-points) on 32 vCPUs, summing to 26 min.", "The learned potential PET-OMat, finite-difference Hessian to precondition DFT's relaxation, 3 runs: from 9 s (14 atoms) to 10 s (28 atoms) on 4 vCPUs (AMD EPYC), summing to 28 s.", "VASP, PBE relaxation, 2 runs (14 atoms, spin-polarised): 3.5 min (5×5×5 k-mesh, 3 steps) and 5.2 min (256 k-points, 2 steps) on 16 vCPUs (Intel Xeon).", "VASP, PBE relaxation (28 atoms, 60 k-points, spin-polarised, 3 steps): 14 min on 32 vCPUs (Intel Xeon).", "VASP, PBE single point with band energies (28 atoms, 128 k-points, bands at 303 k-points, spin-polarised): 23 min on 32 vCPUs (Intel Xeon).", "Together these used 40 vCPU-hours."]}}